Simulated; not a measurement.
{"material": "Re(0001) on Mo₂N(101) (anti-anatase structure)", "family": "metal films on conducting carbides and nitrides", "design": {"metal": "Re(0001)", "substrate": "Mo2N(101)"}, "interface": "Re(0001) on Mo₂N(101) (anti-anatase structure)", "metal_structure": "hcp", "model": "A clean film on a clean face, at 0 K. It is strained to a common cell with at least six of its atoms to a layer, and never to a smaller one or a multiple of that, even where the two lattices match, so it usually meets the face at many different sites. The work of adhesion is the work to part them, or twice the metal's surface energy if that is less. The contact angle follows from it by the Young–Dupré equation.", "method": "r²SCAN+rVV10 with PAW at 450 eV, in the DFT code. The learned potential PET-MAD searched for the face's reconstruction and the film's placing, and DFT relaxed the lowest that it found, with the ceramic's lower half held and the film's outer layers rigid. There is no dipole correction. Each material's crystal and surface energy, and an insulator's band edges, were calculated once beforehand, and aren't among this design's timed runs.", "check_against_measurements": {"summary": "The work of adhesion was compared with published wetting, mostly read at second hand (Samsonov 1980, Xiao 1996, Nicholas 1998, Frage 2002, and others). Nearly all is of liquid drops, whose works were divided by 0.78, the median ratio of the liquids' measured tensions to the calculated surface energies. Only six pairs on these crystals were scored, too few for a verdict. Changes between Ag, Cu, Co and Ni on TiN were 0.89 J/m² off, against 1.68 for predicting none. The one change of substrate was 2.7 J/m² off, against a single doubtful angle for Co on ZrN, so the least change is supported only for a change of metal. On TiN and TiC, Ag, Cu, Co and Sn came out 0.5 to 1.2 J/m² too high. Pairs that reacted in the laboratory or were disputed were left out, though some are allowed here, such as Co on TiC. The angle was not scored, and the height is unchecked. Those six are all on the rock salt structure. Two that were found later, Cu on Mo₂C and Ag on Ti₂SnC, were missed by 0.1 and 0.2 J/m². The second was calculated to wet fully, so its value is just twice silver's surface energy. The other structures are unchecked, as are films of Sb, Bi and compounds.", "properties": {"work of adhesion": {"bar": "missed, with an error in a change of 1.30 J/m² where at most 0.45 was allowed, on 4 independent changes where 8 were needed", "least_change_taken_as_resolved": "1.5 J/m²"}}}, "known_limit": "The work to part is the strained film's, while the metal's surface energy is the unstrained one. The contact angle, the cap on the work of adhesion and any interface energy therefore mix the two, and may be biased where the strain changes the film's area by over 5%, as it does in this cell. The size of that bias wasn't calculated.", "work_of_adhesion_J_per_m2": 4.38, "work_to_part_J_per_m2": 4.38, "work_to_part_before_sides_relax_J_per_m2": 5.95, "work_to_part_by_PET_MAD_J_per_m2": 4.05, "given_back_as_sides_relax_J_per_m2": {"film": 0.67, "ceramic": 0.9}, "contact_angle_degrees": 68, "metal_surface_energy_J_per_m2": 3.21, "ceramic_surface_energy_mean_of_both_faces_J_per_m2": 2.63, "first_layer_above_highest_ceramic_atom_angstrom": 1.03, "first_layer_to_nearest_ceramic_atom": {"Re–Mo": {"least_angstrom": 2.53, "mean_angstrom": 2.69, "film_atoms": 11, "film_atoms_near_the_least": 10, "near_means_within_angstrom": 0.35}, "Re–N": {"least_angstrom": 1.99, "mean_angstrom": 2.18, "film_atoms": 11, "film_atoms_near_the_least": 10, "near_means_within_angstrom": 0.35}}, "in_the_top_angstrom_of_a_cell_of_the_bare_face": "1 N and 1 Mo", "area_angstrom2": 76.2, "film_principal_strains": [0.0424, 0.0132], "angle_as_laid_between_film_shortest_in_plane_bond_and_face_shortest_repeat_degrees": 26.0, "k_mesh": [5, 2, 1], "crystals": ["Mo₂N is indexed in I41/amd, with a = 4.248 Å, c = 7.903 Å, as DFT relaxed it. It started from the Crystallography Open Database's entry 1541975, which PET-MAD relaxed first."], "structure_relaxed_by_PET_MAD": {"cell_angstrom": [[-3.146, 3.839, 0.0], [-10.416, -11.518, 0.0], [0.0, 0.0, 29.48]], "elements": ["Mo", "Mo", "Mo", "Mo", "N", "N", "N", "N", "N", "N", "N", "N", "Mo", "Mo", "Mo", "Mo", "Mo", "Mo", "Mo", "Mo", "Mo", "Mo", "Mo", "Mo", "Mo", "Mo", "Mo", "Mo", "N", "N", "N", "N", "N", "N", "N", "N", "Mo", "Mo", "Mo", "Mo", "Mo", "Mo", "Mo", "Mo", "Mo", "Mo", "Mo", "Mo", "Mo", "Mo", "Mo", "Mo", "N", "N", "N", "N", "N", "N", "N", "N", "Mo", "Mo", "Mo", "Mo", "Mo", "Mo", "Mo", "Mo", "Mo", "Mo", "Mo", "Mo", "Re", "Re", "Re", "Re", "Re", "Re", "Re", "Re", "Re", "Re", "Re", "Re", "Re", "Re", "Re", "Re", "Re", "Re", "Re", "Re", "Re", "Re", "Re", "Re", "Re", "Re", "Re", "Re", "Re", "Re", "Re", "Re", "Re", "Re", "Re", "Re", "Re", "Re", "Re", "Re", "Re", "Re", "Re", "Re"], "positions_angstrom": [[-8.996, -7.499, 5.693], [-7.178, -3.659, 5.693], [-0.397, 0.18, 5.693], [-5.361, 0.18, 5.693], [-8.086, -5.582, 5.5], [-6.268, -1.743, 5.5], [-9.904, -9.421, 5.5], [-4.451, 2.096, 5.5], [-10.679, -6.705, 6.407], [-8.862, -2.866, 6.407], [-2.081, 0.973, 6.407], [-3.898, -2.866, 6.407], [-9.726, -4.809, 6.519], [-4.762, -4.809, 6.519], [-11.544, -8.648, 6.519], [-2.945, -0.969, 6.519], [-9.121, -9.79, 7.386], [-7.304, -5.95, 7.386], [-3.668, 1.728, 7.386], [-5.486, -2.111, 7.386], [-9.613, -7.211, 8.244], [-7.795, -3.372, 8.244], [-1.014, 0.467, 8.244], [-5.978, 0.467, 8.244], [-10.236, -4.564, 9.161], [-5.272, -4.564, 9.161], [-12.053, -8.403, 9.161], [-3.454, -0.724, 9.161], [-11.258, -6.432, 9.241], [-6.294, -6.432, 9.241], [-2.659, 1.246, 9.241], [-4.476, -2.593, 9.241], [-8.774, -7.596, 10.17], [-6.956, -3.756, 10.17], [-0.175, 0.083, 10.17], [-5.139, 0.083, 10.17], [-7.953, -5.634, 10.222], [-6.135, -1.795, 10.222], [-9.77, -9.474, 10.222], [-4.318, 2.044, 10.222], [-10.479, -6.812, 11.145], [-8.655, -2.935, 11.163], [-1.881, 0.871, 11.169], [-3.688, -2.953, 11.15], [-7.751, -8.085, 12.035], [-5.954, -4.227, 12.04], [-12.723, -8.079, 12.037], [-4.112, -0.406, 12.022], [-8.521, -5.356, 12.842], [-6.734, -1.508, 12.884], [-10.353, -9.222, 12.879], [-1.714, -1.527, 12.884], [-9.42, -7.273, 12.894], [-7.661, -3.404, 12.952], [-0.839, 0.404, 12.984], [-5.803, 0.401, 12.944], [-11.024, -4.978, 16.26], [-6.444, -5.538, 16.013], [-2.516, 2.117, 15.93], [-4.457, -1.688, 15.755], [-11.128, -6.492, 13.734], [-6.172, -6.479, 13.987], [-2.474, 1.144, 13.993], [-4.308, -2.651, 13.901], [-8.737, -7.658, 14.811], [-6.898, -3.805, 14.81], [-13.62, -7.671, 14.892], [-5.018, -0.007, 14.802], [-9.28, -5.021, 15.273], [-7.589, -1.07, 15.292], [-11.11, -8.731, 15.272], [-2.489, -1.28, 15.315], [-8.267, -1.637, 17.626], [-8.843, 1.235, 17.122], [-10.412, -3.257, 17.218], [-10.926, -0.6, 17.36], [-12.694, -5.164, 17.32], [-13.245, -2.601, 17.358], [-14.96, -6.84, 17.196], [-15.467, -4.099, 17.512], [-17.197, -8.542, 17.532], [-14.462, -9.639, 17.256], [-16.628, -11.299, 17.404], [-10.023, -1.884, 19.603], [-10.474, 0.892, 19.604], [-12.135, -3.62, 19.533], [-12.664, -0.834, 19.482], [-14.351, -5.38, 19.549], [-11.698, -6.411, 19.586], [-16.566, -7.047, 19.579], [-13.948, -8.124, 19.539], [-18.8, -8.806, 19.538], [-16.082, -9.838, 19.577], [-7.872, -0.028, 19.569], [-8.405, -1.626, 21.755], [-8.888, 1.166, 21.755], [-10.585, -3.371, 21.755], [-11.068, -0.579, 21.755], [-12.764, -5.116, 21.755], [-13.248, -2.324, 21.755], [-14.944, -6.861, 21.755], [-15.428, -4.069, 21.755], [-17.124, -8.606, 21.755], [-14.461, -9.654, 21.755], [-16.641, -11.399, 21.755], [-10.019, -1.859, 23.98], [-10.502, 0.933, 23.98], [-12.199, -3.604, 23.98], [-12.682, -0.812, 23.98], [-14.379, -5.349, 23.98], [-11.716, -6.396, 23.98], [-16.559, -7.094, 23.98], [-13.896, -8.141, 23.98], [-18.738, -8.839, 23.98], [-16.076, -9.886, 23.98], [-7.839, -0.114, 23.98]]}, "structure_relaxed_by_DFT": {"cell_angstrom": [[-3.146, 3.839, 0.0], [-10.416, -11.518, 0.0], [0.0, 0.0, 29.48]], "elements": ["Mo", "Mo", "Mo", "Mo", "N", "N", "N", "N", "N", "N", "N", "N", "Mo", "Mo", "Mo", "Mo", "Mo", "Mo", "Mo", "Mo", "Mo", "Mo", "Mo", "Mo", "Mo", "Mo", "Mo", "Mo", "N", "N", "N", "N", "N", "N", "N", "N", "Mo", "Mo", "Mo", "Mo", "Mo", "Mo", "Mo", "Mo", "Mo", "Mo", "Mo", "Mo", "Mo", "Mo", "Mo", "Mo", "N", "N", "N", "N", "N", "N", "N", "N", "Mo", "Mo", "Mo", "Mo", "Mo", "Mo", "Mo", "Mo", "Mo", "Mo", "Mo", "Mo", "Re", "Re", "Re", "Re", "Re", "Re", "Re", "Re", "Re", "Re", "Re", "Re", "Re", "Re", "Re", "Re", "Re", "Re", "Re", "Re", "Re", "Re", "Re", "Re", "Re", "Re", "Re", "Re", "Re", "Re", "Re", "Re", "Re", "Re", "Re", "Re", "Re", "Re", "Re", "Re", "Re", "Re", "Re", "Re"], "positions_angstrom": [[-8.996, -7.499, 5.693], [-7.178, -3.659, 5.693], [-0.397, 0.18, 5.693], [-5.361, 0.18, 5.693], [-8.086, -5.582, 5.5], [-6.268, -1.743, 5.5], [-9.904, -9.421, 5.5], [-4.451, 2.096, 5.5], [-10.679, -6.705, 6.407], [-8.862, -2.866, 6.407], [-2.081, 0.973, 6.407], [-3.898, -2.866, 6.407], [-9.726, -4.809, 6.519], [-4.762, -4.809, 6.519], [-11.544, -8.648, 6.519], [-2.945, -0.969, 6.519], [-9.121, -9.79, 7.386], [-7.304, -5.95, 7.386], [-3.668, 1.728, 7.386], [-5.486, -2.111, 7.386], [-9.613, -7.211, 8.244], [-7.795, -3.372, 8.244], [-1.014, 0.467, 8.244], [-5.978, 0.467, 8.244], [-10.236, -4.564, 9.161], [-5.272, -4.564, 9.161], [-12.053, -8.403, 9.161], [-3.454, -0.724, 9.161], [-11.258, -6.432, 9.241], [-6.294, -6.432, 9.241], [-2.659, 1.246, 9.241], [-4.476, -2.593, 9.241], [-8.774, -7.596, 10.17], [-6.956, -3.756, 10.17], [-0.175, 0.083, 10.17], [-5.139, 0.083, 10.17], [-7.953, -5.634, 10.222], [-6.135, -1.795, 10.222], [-9.77, -9.474, 10.222], [-4.318, 2.044, 10.222], [-10.463, -6.824, 11.14], [-8.646, -2.951, 11.164], [-1.864, 0.875, 11.146], [-3.674, -2.939, 11.136], [-7.72, -8.104, 12.033], [-5.943, -4.236, 12.033], [-12.69, -8.098, 12.024], [-4.099, -0.404, 12.02], [-8.497, -5.375, 12.866], [-6.711, -1.512, 12.851], [-10.326, -9.24, 12.843], [-1.715, -1.523, 12.865], [-9.415, -7.302, 12.891], [-7.66, -3.444, 12.952], [-0.828, 0.375, 12.941], [-5.817, 0.389, 12.917], [-10.919, -4.938, 16.328], [-6.386, -5.462, 15.982], [-2.483, 2.159, 15.929], [-4.521, -1.625, 15.711], [-11.109, -6.519, 13.778], [-6.165, -6.527, 14.004], [-2.479, 1.166, 13.927], [-4.341, -2.663, 13.873], [-8.639, -7.72, 14.771], [-6.787, -3.823, 14.756], [-13.621, -7.706, 14.822], [-5.007, 0.051, 14.765], [-9.138, -5.16, 15.386], [-7.43, -1.18, 15.27], [-11.048, -8.777, 15.255], [-2.512, -1.232, 15.299], [-8.264, -1.534, 17.63], [-8.814, 1.278, 17.14], [-10.399, -3.162, 17.14], [-10.901, -0.459, 17.411], [-12.638, -5.162, 17.309], [-13.294, -2.664, 17.417], [-14.916, -6.814, 17.235], [-15.494, -4.083, 17.464], [-17.194, -8.495, 17.535], [-14.464, -9.626, 17.213], [-16.611, -11.235, 17.415], [-10.033, -1.813, 19.53], [-10.476, 1.004, 19.58], [-12.109, -3.526, 19.495], [-12.653, -0.734, 19.475], [-14.343, -5.291, 19.506], [-11.701, -6.326, 19.569], [-16.554, -6.975, 19.523], [-13.927, -8.035, 19.501], [-18.803, -8.721, 19.504], [-16.06, -9.763, 19.538], [-7.871, 0.057, 19.543], [-8.388, -1.56, 21.727], [-8.871, 1.233, 21.727], [-10.568, -3.305, 21.727], [-11.051, -0.512, 21.727], [-12.748, -5.05, 21.727], [-13.231, -2.258, 21.727], [-14.927, -6.795, 21.727], [-15.41, -4.003, 21.727], [-17.107, -8.54, 21.727], [-14.444, -9.587, 21.727], [-16.624, -11.332, 21.727], [-10.002, -1.792, 23.952], [-10.485, 1.0, 23.952], [-12.182, -3.537, 23.952], [-12.665, -0.745, 23.952], [-14.362, -5.282, 23.952], [-11.699, -6.33, 23.952], [-16.542, -7.028, 23.952], [-13.879, -8.075, 23.952], [-18.721, -8.773, 23.952], [-16.058, -9.82, 23.952], [-7.822, -0.047, 23.952]]}, "notes_on_the_results": {"warnings": ["The ceramic's top, from which the height is taken, is at its highest N, and 0.63 Å above the bare face's. Of the atoms in its outer 1 Å, 3 of 4 N have risen by 0.23 to 0.63 Å, 4 of 8 Mo have risen by 0.13 to 0.19 Å and 3 of 8 Mo have sunk by 0.13 to 0.17 Å. The rest have kept their heights within 0.1 Å."]}, "run_times": ["search of a film's placings with PET-MAD (116 atoms): 76 s on 16 vCPUs (Intel Xeon).", "r²SCAN+rVV10 relaxation of a slab, 5 runs (44 to 116 atoms): 41 to 703 s each on 16 vCPUs (AMD EPYC)."]}